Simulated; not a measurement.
{"material": "amorphous HfO₂ on InP", "family": "amorphous insulators on silicon, germanium and other cubic channels", "design": {"channel": "InP", "host": "Hf", "guest": null, "share": 0.5, "nitrogen": 0}, "what": "one periodic stack of amorphous HfO₂ and InP(001), with two interfaces", "formula": "Hf46In48O104P40", "method": "A stack is periodic, with two abrupt interfaces on InP(001), and has no native oxide, interlayer, hydrogen or fixed charge. Both of the channel's faces end in In. The insulator has just enough extra anions to take the electrons of the faces' cut bonds. The insulator was melted and quenched between the faces by the learned potential PET-MAD, with every mass set to 25 u, under restraints that keep the channel whole, its back bonds free of anions, the anions apart and the film unpolarised. Then r²SCAN relaxed it for up to about eight steps at one k-point, with the channel's inner planes held, and lined up the two sides by the potentials at their atoms. The insulator's edges are medians over 6 cells of the glass alone, which PET-MAD quenched and r²SCAN relaxed. They are from PBE0 with 1/ε∞ of exact exchange, in one snapshot of PET-MAD's zero-point and 300 K vibrations. The channel's edges are HSE06's at r²SCAN's lattice, with the valence edge raised as spin–orbit coupling raises r²SCAN's. The code is our DFT code, but for the channel's lattice and spin–orbit shift and the glass's ε∞, which are VASP's.", "check_against_measurements": {"summary": "This method failed its check, against internal photoemission from one group on 12 channels and photoemission from seven groups on silicon. Between channels, a change in the insulator's conduction edge over the channel's valence edge was 0.68 eV off (root mean square), where 0.5 was allowed and predicting no change gives 0.70. A change of insulator was 0.69 eV off for electrons, against 0.64, and 0.87 for holes, against 0.92. Without silica, both were about twice as far off as predicting no change. Against internal photoemission, the conduction edges of insulators other than silica lay 0.5 eV too low on silicon, on average, and 0.5 eV too high on germanium. Barriers for holes were 0.7 eV too high on average, and Al₂O₃'s and HfO₂'s on silicon 0.9 to 2.3 eV too high. Nine of the alloy channels weren't compared, SiGe among them. The channel's gap, which the barrier for electrons subtracts, is unchecked, as are the density, the permittivity and the bonds.", "properties": {}}, "caveats": ["The potential feels no long-range field, and it sets where the ions near the interface end up, and so the interface's dipole. Melting eight pairs again in r²SCAN moved their mean barriers by up to 0.7 eV, and the standard errors leave that out.", "A stack has a gap if r²SCAN gives it over 0.3 eV at its one k-point. The others are averaged in, and the mean is unsound if they are the majority.", "By our own rule, a cell is partly crystallised if its cations' strongest Bragg peak is over half a perfect crystal's. Glassy ones have 0.15 to 0.4 of it, and some lie between.", "The hybrid's gaps of these glasses can miss those of real films by about 2 eV either way. Silica's is 9.9 eV against a measured 8.9 (Afanas'ev and Stesmans, 2000)."], "this_stack": {"electron_barrier_ev": 2.896, "hole_barrier_ev": 2.007, "r2scan_gap_at_one_k_point_ev": 1.781}, "mean_of_all_stacks": {"electron_barrier_ev": 2.655, "hole_barrier_ev": 2.249, "percent_with_a_gap": 100.0}, "partly_crystallised": false, "strongest_bragg_peak_of_the_cations": 0.205, "mean_atom_of_the_channel_faces": {"bonds_to_insulator_anions": 2.438, "bonds_to_insulator_cations": 0.0, "bonds_along_the_face": 0.0, "share_with_under_four_bonds": 0.0}, "largest_force_left_ev_angstrom": 0.136, "quench_ps": 14.1, "structure_from_learned_potential": {"lattice_angstrom": [[11.81, 0.0, 0.0], [0.0, 11.81, 0.0], [0.0, 0.0, 31.927]], "sites_fractional": [["In", 0.9952, 0.0043, 0.4572], ["In", 0.223, 0.2574, 0.4689], ["In", 0.0006, 0.4873, 0.4515], ["In", 0.2448, 0.7488, 0.4497], ["In", 0.4956, 0.9986, 0.4662], ["In", 0.7404, 0.2519, 0.4595], ["In", 0.5068, 0.4966, 0.4713], ["In", 0.7502, 0.7382, 0.4721], ["P", 0.1255, 0.3608, 0.4099], ["P", 0.373, 0.138, 0.4235], ["P", 0.119, 0.8819, 0.4117], ["P", 0.3875, 0.6164, 0.4177], ["P", 0.6166, 0.379, 0.4166], ["P", 0.8634, 0.1249, 0.4149], ["P", 0.63, 0.8715, 0.4236], ["P", 0.8672, 0.6258, 0.4181], ["In", 0.992, 0.2417, 0.3676], ["In", 0.2569, 0.0084, 0.3716], ["In", 0.9952, 0.7471, 0.3699], ["In", 0.2541, 0.4997, 0.3704], ["In", 0.4962, 0.25, 0.371], ["In", 0.7448, 0.9932, 0.3704], ["In", 0.5035, 0.7509, 0.3719], ["In", 0.7456, 0.4995, 0.3704], ["P", 0.125, 0.125, 0.3237], ["P", 0.375, 0.375, 0.3237], ["P", 0.125, 0.625, 0.3237], ["P", 0.375, 0.875, 0.3237], ["P", 0.625, 0.125, 0.3237], ["P", 0.875, 0.375, 0.3237], ["P", 0.625, 0.625, 0.3237], ["P", 0.875, 0.875, 0.3237], ["In", 0.0, 0.0, 0.2774], ["In", 0.25, 0.25, 0.2774], ["In", 0.0, 0.5, 0.2774], ["In", 0.25, 0.75, 0.2774], ["In", 0.5, 0.0, 0.2774], ["In", 0.75, 0.25, 0.2774], ["In", 0.5, 0.5, 0.2774], ["In", 0.75, 0.75, 0.2774], ["P", 0.125, 0.375, 0.2312], ["P", 0.375, 0.125, 0.2312], ["P", 0.125, 0.875, 0.2312], ["P", 0.375, 0.625, 0.2312], ["P", 0.625, 0.375, 0.2312], ["P", 0.875, 0.125, 0.2312], ["P", 0.625, 0.875, 0.2312], ["P", 0.875, 0.625, 0.2312], ["In", 0.0, 0.25, 0.185], ["In", 0.25, 0.0, 0.185], ["In", 0.0, 0.75, 0.185], ["In", 0.25, 0.5, 0.185], ["In", 0.5, 0.25, 0.185], ["In", 0.75, 0.0, 0.185], ["In", 0.5, 0.75, 0.185], ["In", 0.75, 0.5, 0.185], ["P", 0.125, 0.125, 0.1387], ["P", 0.375, 0.375, 0.1387], ["P", 0.125, 0.625, 0.1387], ["P", 0.375, 0.875, 0.1387], ["P", 0.625, 0.125, 0.1387], ["P", 0.875, 0.375, 0.1387], ["P", 0.625, 0.625, 0.1387], ["P", 0.875, 0.875, 0.1387], ["In", 0.0019, 0.0008, 0.0908], ["In", 0.2508, 0.2516, 0.0914], ["In", 0.0045, 0.4932, 0.0931], ["In", 0.2571, 0.7473, 0.0919], ["In", 0.5058, 0.9984, 0.0918], ["In", 0.7542, 0.2439, 0.0897], ["In", 0.5017, 0.5024, 0.0904], ["In", 0.752, 0.745, 0.092], ["P", 0.1317, 0.3808, 0.0438], ["P", 0.3872, 0.1331, 0.0462], ["P", 0.1411, 0.8828, 0.0466], ["P", 0.379, 0.6309, 0.0412], ["P", 0.6422, 0.386, 0.046], ["P", 0.8822, 0.1188, 0.0382], ["P", 0.627, 0.8696, 0.0447], ["P", 0.8824, 0.6179, 0.0473], ["In", 0.0174, 0.2552, 0.9946], ["In", 0.2675, 0.0098, 0.9993], ["In", 0.0287, 0.7347, 0.0088], ["In", 0.243, 0.5167, 0.9937], ["In", 0.4929, 0.285, 0.0051], ["In", 0.7855, 0.9496, 0.0002], ["In", 0.4934, 0.7652, 0.9928], ["In", 0.7873, 0.4921, 0.9924], ["O", 0.0398, 0.5641, 0.8804], ["O", 0.8844, 0.8953, 0.4895], ["Hf", 0.1712, 0.6578, 0.9039], ["Hf", 0.5605, 0.4379, 0.82], ["O", 0.0998, 0.5736, 0.5714], ["O", 0.3065, 0.6445, 0.6467], ["O", 0.3254, 0.0689, 0.917], ["O", 0.3041, 0.4288, 0.4948], ["Hf", 0.5566, 0.6603, 0.7294], ["O", 0.9359, 0.0056, 0.7451], ["O", 0.8321, 0.5866, 0.8015], ["O", 0.2268, 0.9739, 0.5583], ["O", 0.8307, 0.299, 0.8892], ["Hf", 0.62, 0.2905, 0.5591], ["O", 0.3178, 0.271, 0.8904], ["O", 0.2765, 0.3843, 0.7435], ["O", 0.6404, 0.3908, 0.7194], ["O", 0.038, 0.7189, 0.8029], ["O", 0.4358, 0.0473, 0.6264], ["O", 0.0103, 0.245, 0.5764], ["O", 0.9594, 0.2851, 0.7663], ["Hf", 0.0994, 0.411, 0.7327], ["Hf", 0.6656, 0.3273, 0.9046], ["Hf", 0.7787, 0.0011, 0.7817], ["O", 0.409, 0.5144, 0.8232], ["O", 0.2463, 0.6643, 0.841], ["O", 0.5191, 0.3223, 0.867], ["O", 0.1938, 0.5872, 0.7231], ["O", 0.5824, 0.8576, 0.6248], ["Hf", 0.8652, 0.273, 0.8206], ["Hf", 0.4678, 0.1502, 0.888], ["Hf", 0.9414, 0.1586, 0.7185], ["O", 0.6832, 0.4615, 0.8646], ["O", 0.3775, 0.8909, 0.9697], ["Hf", 0.339, 0.8646, 0.5344], ["O", 0.3377, 0.7092, 0.7679], ["O", 0.1325, 0.479, 0.7922], ["O", 0.6089, 0.7036, 0.9509], ["Hf", 0.9983, 0.836, 0.7588], ["Hf", 0.5025, 0.9414, 0.8013], ["Hf", 0.8771, 0.7978, 0.9162], ["O", 0.4888, 0.5415, 0.903], ["O", 0.3576, 0.8877, 0.4729], ["Hf", 0.3743, 0.9036, 0.9045], ["O", 0.9543, 0.402, 0.8421], ["O", 0.2391, 0.3626, 0.6058], ["O", 0.5901, 0.7861, 0.7716], ["Hf", 0.9307, 0.3717, 0.5398], ["O", 0.5003, 0.3192, 0.7772], ["O", 0.2499, 0.233, 0.5338], ["Hf", 0.4173, 0.6582, 0.8625], ["Hf", 0.5813, 0.9893, 0.5908], ["O", 0.3678, 0.3925, 0.9792], ["Hf", 0.2717, 0.7363, 0.7057], ["O", 0.5745, 0.6102, 0.6653], ["O", 0.7354, 0.6284, 0.7191], ["Hf", 0.6281, 0.2191, 0.7528], ["O", 0.639, 0.1975, 0.5085], ["O", 0.1301, 0.6411, 0.9679], ["O", 0.077, 0.3205, 0.9264], ["O", 0.4382, 0.5306, 0.7337], ["Hf", 0.1971, 0.5561, 0.5189], ["O", 0.2386, 0.8737, 0.6672], ["O", 0.4992, 0.9586, 0.5353], ["Hf", 0.4347, 0.3652, 0.7187], ["O", 0.084, 0.1054, 0.8778], ["O", 0.3371, 0.7311, 0.9129], ["O", 0.7478, 0.9223, 0.9369], ["O", 0.8177, 0.4511, 0.6838], ["O", 0.7977, 0.2726, 0.5659], ["O", 0.6353, 0.1597, 0.6105], ["O", 0.6728, 0.9163, 0.8309], ["O", 0.0962, 0.1175, 0.4914], ["O", 0.8985, 0.1493, 0.6571], ["Hf", 0.1867, 0.2606, 0.6526], ["O", 0.7838, 0.1596, 0.7419], ["Hf", 0.948, 0.6412, 0.5902], ["O", 0.0721, 0.4272, 0.5109], ["O", 0.0924, 0.238, 0.706], ["O", 0.6287, 0.56, 0.781], ["O", 0.9556, 0.5149, 0.7387], ["O", 0.3371, 0.2476, 0.676], ["Hf", 0.7079, 0.9998, 0.8839], ["O", 0.817, 0.1052, 0.828], ["O", 0.6665, 0.442, 0.5938], ["O", 0.1253, 0.616, 0.4661], ["Hf", 0.2832, 0.9688, 0.6228], ["O", 0.4599, 0.2594, 0.5829], ["O", 0.5456, 0.6551, 0.581], ["O", 0.1507, 0.1318, 0.9734], ["O", 0.7561, 0.9964, 0.5799], ["O", 0.9036, 0.8256, 0.9784], ["O", 0.982, 0.7986, 0.5784], ["O", 0.6623, 0.4505, 0.9474], ["O", 0.1345, 0.4225, 0.6696], ["Hf", 0.3514, 0.3683, 0.554], ["O", 0.968, 0.0352, 0.5646], ["O", 0.089, 0.9329, 0.8065], ["O", 0.5165, 0.2653, 0.9408], ["Hf", 0.2462, 0.8331, 0.8032], ["Hf", 0.7162, 0.7192, 0.8121], ["Hf", 0.0614, 0.9449, 0.8657], ["Hf", 0.7735, 0.482, 0.7499], ["O", 0.4452, 0.7609, 0.6959], ["O", 0.2653, 0.7206, 0.5179], ["Hf", 0.9462, 0.424, 0.9083], ["O", 0.8649, 0.5227, 0.5537], ["O", 0.6161, 0.0472, 0.7673], ["O", 0.516, 0.4061, 0.5282], ["O", 0.5312, 0.9799, 0.9015], ["O", 0.1655, 0.8247, 0.7441], ["Hf", 0.8979, 0.6159, 0.6846], ["O", 0.7264, 0.3403, 0.794], ["Hf", 0.6836, 0.5943, 0.5589], ["O", 0.0479, 0.7935, 0.904], ["O", 0.4652, 0.0844, 0.8321], ["O", 0.8886, 0.9342, 0.8784], ["O", 0.6528, 0.1556, 0.8909], ["O", 0.0327, 0.6072, 0.644], ["Hf", 0.4879, 0.2085, 0.6437], ["Hf", 0.1833, 0.1881, 0.9148], ["O", 0.5091, 0.3787, 0.6568], ["O", 0.8999, 0.3715, 0.9697], ["O", 0.3698, 0.8348, 0.5957], ["O", 0.9435, 0.7603, 0.708], ["O", 0.3101, 0.5291, 0.5691], ["O", 0.8087, 0.6285, 0.6275], ["Hf", 0.4732, 0.7245, 0.6314], ["Hf", 0.8696, 0.8904, 0.5506], ["O", 0.8692, 0.3557, 0.4835], ["O", 0.4251, 0.8293, 0.8448], ["Hf", 0.3946, 0.4056, 0.9174], ["O", 0.5871, 0.6694, 0.852], ["Hf", 0.2879, 0.5464, 0.7759], ["O", 0.5316, 0.1972, 0.7047], ["Hf", 0.661, 0.4691, 0.6576], ["Hf", 0.8611, 0.1403, 0.5974], ["Hf", 0.197, 0.5328, 0.6234], ["O", 0.6433, 0.5974, 0.4975], ["Hf", 0.1237, 0.1237, 0.5539], ["O", 0.2279, 0.8993, 0.868], ["Hf", 0.9993, 0.5634, 0.8168], ["O", 0.1801, 0.1131, 0.6192], ["O", 0.7787, 0.7196, 0.8743], ["O", 0.3528, 0.9373, 0.7765], ["Hf", 0.6671, 0.601, 0.9076], ["O", 0.8431, 0.5714, 0.931], ["O", 0.8316, 0.8373, 0.7852], ["O", 0.2595, 0.512, 0.9199], ["O", 0.7738, 0.7424, 0.5416]]}, "structure_after_r2scan": {"lattice_angstrom": [[11.81, 0.0, 0.0], [0.0, 11.81, 0.0], [0.0, 0.0, 31.927]], "sites_fractional": [["In", 0.9903, 0.0036, 0.4566], ["In", 0.2166, 0.2541, 0.4689], ["In", 0.9947, 0.4849, 0.4519], ["In", 0.2438, 0.7484, 0.4493], ["In", 0.4926, 0.9988, 0.4687], ["In", 0.7339, 0.2472, 0.4607], ["In", 0.5095, 0.4969, 0.4729], ["In", 0.7428, 0.7327, 0.4733], ["P", 0.1214, 0.36, 0.41], ["P", 0.3711, 0.137, 0.4243], ["P", 0.117, 0.8821, 0.4118], ["P", 0.3878, 0.6148, 0.4185], ["P", 0.6148, 0.3784, 0.417], ["P", 0.8592, 0.1249, 0.4145], ["P", 0.6265, 0.8711, 0.4248], ["P", 0.863, 0.6257, 0.4187], ["In", 0.9901, 0.2404, 0.3677], ["In", 0.2566, 0.008, 0.3722], ["In", 0.9936, 0.7457, 0.3706], ["In", 0.2528, 0.4983, 0.3713], ["In", 0.4945, 0.2486, 0.3716], ["In", 0.7422, 0.9906, 0.3709], ["In", 0.5028, 0.7504, 0.3726], ["In", 0.7446, 0.4977, 0.3708], ["P", 0.125, 0.125, 0.3237], ["P", 0.375, 0.375, 0.3237], ["P", 0.125, 0.625, 0.3237], ["P", 0.375, 0.875, 0.3237], ["P", 0.625, 0.125, 0.3237], ["P", 0.875, 0.375, 0.3237], ["P", 0.625, 0.625, 0.3237], ["P", 0.875, 0.875, 0.3237], ["In", 0.0, 0.0, 0.2774], ["In", 0.25, 0.25, 0.2774], ["In", 0.0, 0.5, 0.2774], ["In", 0.25, 0.75, 0.2774], ["In", 0.5, 0.0, 0.2774], ["In", 0.75, 0.25, 0.2774], ["In", 0.5, 0.5, 0.2774], ["In", 0.75, 0.75, 0.2774], ["P", 0.125, 0.375, 0.2312], ["P", 0.375, 0.125, 0.2312], ["P", 0.125, 0.875, 0.2312], ["P", 0.375, 0.625, 0.2312], ["P", 0.625, 0.375, 0.2312], ["P", 0.875, 0.125, 0.2312], ["P", 0.625, 0.875, 0.2312], ["P", 0.875, 0.625, 0.2312], ["In", 0.0, 0.25, 0.185], ["In", 0.25, 0.0, 0.185], ["In", 0.0, 0.75, 0.185], ["In", 0.25, 0.5, 0.185], ["In", 0.5, 0.25, 0.185], ["In", 0.75, 0.0, 0.185], ["In", 0.5, 0.75, 0.185], ["In", 0.75, 0.5, 0.185], ["P", 0.125, 0.125, 0.1387], ["P", 0.375, 0.375, 0.1387], ["P", 0.125, 0.625, 0.1387], ["P", 0.375, 0.875, 0.1387], ["P", 0.625, 0.125, 0.1387], ["P", 0.875, 0.375, 0.1387], ["P", 0.625, 0.625, 0.1387], ["P", 0.875, 0.875, 0.1387], ["In", 0.9985, 0.0039, 0.0908], ["In", 0.2503, 0.251, 0.0914], ["In", 0.0023, 0.4954, 0.0932], ["In", 0.2565, 0.7465, 0.0925], ["In", 0.5057, 0.9972, 0.0919], ["In", 0.7505, 0.2483, 0.0898], ["In", 0.5009, 0.5024, 0.0906], ["In", 0.7496, 0.7469, 0.0922], ["P", 0.1282, 0.3802, 0.0442], ["P", 0.3866, 0.1315, 0.0464], ["P", 0.1378, 0.8822, 0.0491], ["P", 0.3756, 0.6282, 0.0415], ["P", 0.6402, 0.3895, 0.0447], ["P", 0.8768, 0.1234, 0.0376], ["P", 0.6224, 0.866, 0.0435], ["P", 0.88, 0.6209, 0.0483], ["In", 0.0149, 0.2563, 0.9947], ["In", 0.2633, 0.0043, 0.0023], ["In", 0.0225, 0.741, 0.0094], ["In", 0.2362, 0.5161, 0.9942], ["In", 0.4865, 0.2875, 0.0055], ["In", 0.7819, 0.9513, 0.0006], ["In", 0.4836, 0.7633, 0.9918], ["In", 0.7816, 0.5035, 0.9916], ["O", 0.0136, 0.5495, 0.8852], ["O", 0.8779, 0.8974, 0.4885], ["Hf", 0.1538, 0.651, 0.9057], ["Hf", 0.5478, 0.4355, 0.8208], ["O", 0.0928, 0.5828, 0.5691], ["O", 0.2926, 0.643, 0.6464], ["O", 0.3179, 0.054, 0.9176], ["O", 0.291, 0.4233, 0.4947], ["Hf", 0.5435, 0.6493, 0.7299], ["O", 0.9222, 0.0059, 0.7454], ["O", 0.8217, 0.5594, 0.8012], ["O", 0.2149, 0.97, 0.5575], ["O", 0.8187, 0.293, 0.8886], ["Hf", 0.6057, 0.2842, 0.5594], ["O", 0.3052, 0.2555, 0.8911], ["O", 0.2512, 0.3799, 0.7444], ["O", 0.6407, 0.3658, 0.7169], ["O", 0.0078, 0.7105, 0.8032], ["O", 0.4179, 0.0416, 0.6261], ["O", 0.0019, 0.2448, 0.5785], ["O", 0.9022, 0.3085, 0.7593], ["Hf", 0.0795, 0.4237, 0.728], ["Hf", 0.6528, 0.3246, 0.9048], ["Hf", 0.7609, 0.9959, 0.7804], ["O", 0.3894, 0.505, 0.823], ["O", 0.226, 0.6519, 0.8413], ["O", 0.5086, 0.3123, 0.8665], ["O", 0.1801, 0.5825, 0.7218], ["O", 0.5691, 0.8559, 0.6277], ["Hf", 0.8417, 0.2715, 0.8203], ["Hf", 0.4588, 0.1406, 0.8879], ["Hf", 0.9158, 0.1601, 0.7177], ["O", 0.6722, 0.4577, 0.8654], ["O", 0.3617, 0.8823, 0.9707], ["Hf", 0.3312, 0.8628, 0.535], ["O", 0.3209, 0.7024, 0.769], ["O", 0.1086, 0.4824, 0.7896], ["O", 0.5506, 0.7185, 0.9353], ["Hf", 0.9798, 0.8334, 0.7585], ["Hf", 0.4898, 0.9309, 0.8015], ["Hf", 0.8534, 0.7856, 0.9198], ["O", 0.4707, 0.5264, 0.9019], ["O", 0.3541, 0.8885, 0.4736], ["Hf", 0.3623, 0.8886, 0.9054], ["O", 0.9626, 0.3762, 0.8405], ["O", 0.2214, 0.3608, 0.604], ["O", 0.5745, 0.7745, 0.7728], ["Hf", 0.9214, 0.3692, 0.5406], ["O", 0.4802, 0.3187, 0.7763], ["O", 0.2418, 0.2266, 0.5339], ["Hf", 0.4002, 0.6472, 0.8626], ["Hf", 0.5708, 0.9867, 0.5932], ["O", 0.3583, 0.3898, 0.9797], ["Hf", 0.2579, 0.7317, 0.7062], ["O", 0.5633, 0.6004, 0.6664], ["O", 0.7266, 0.6293, 0.7226], ["Hf", 0.6048, 0.2126, 0.7526], ["O", 0.6286, 0.1888, 0.5086], ["O", 0.1225, 0.6423, 0.9697], ["O", 0.0743, 0.2948, 0.9286], ["O", 0.4205, 0.5219, 0.7337], ["Hf", 0.1909, 0.5551, 0.5175], ["O", 0.2248, 0.8698, 0.6684], ["O", 0.4923, 0.9545, 0.5375], ["Hf", 0.4038, 0.3552, 0.7204], ["O", 0.0671, 0.0837, 0.8826], ["O", 0.3143, 0.7181, 0.9131], ["O", 0.7275, 0.9068, 0.94], ["O", 0.7934, 0.4606, 0.6779], ["O", 0.7854, 0.269, 0.5651], ["O", 0.6158, 0.1575, 0.612], ["O", 0.658, 0.9196, 0.831], ["O", 0.0882, 0.1183, 0.491], ["O", 0.8829, 0.1469, 0.6564], ["Hf", 0.1579, 0.2603, 0.6501], ["O", 0.7571, 0.1458, 0.7377], ["Hf", 0.9412, 0.6484, 0.5873], ["O", 0.0616, 0.4284, 0.5117], ["O", 0.0634, 0.2489, 0.705], ["O", 0.6181, 0.5422, 0.7773], ["O", 0.9388, 0.5231, 0.7288], ["O", 0.3072, 0.2421, 0.674], ["Hf", 0.6903, 0.9875, 0.8865], ["O", 0.8139, 0.1054, 0.823], ["O", 0.6505, 0.4362, 0.5936], ["O", 0.1232, 0.6137, 0.4638], ["Hf", 0.2662, 0.9626, 0.623], ["O", 0.4457, 0.2595, 0.5842], ["O", 0.5385, 0.6528, 0.5833], ["O", 0.1479, 0.1227, 0.9761], ["O", 0.7455, 0.9952, 0.5806], ["O", 0.9092, 0.843, 0.9779], ["O", 0.9776, 0.8065, 0.5766], ["O", 0.661, 0.4537, 0.9461], ["O", 0.12, 0.4266, 0.6661], ["Hf", 0.3382, 0.3644, 0.5539], ["O", 0.9563, 0.0384, 0.5621], ["O", 0.0711, 0.9222, 0.8078], ["O", 0.5063, 0.2652, 0.9412], ["Hf", 0.2292, 0.8272, 0.8042], ["Hf", 0.707, 0.6995, 0.8086], ["Hf", 0.0385, 0.9273, 0.867], ["Hf", 0.7684, 0.4651, 0.7455], ["O", 0.4323, 0.7525, 0.6969], ["O", 0.2626, 0.7178, 0.5168], ["Hf", 0.956, 0.3912, 0.9052], ["O", 0.8583, 0.5195, 0.5547], ["O", 0.5955, 0.0383, 0.7669], ["O", 0.5035, 0.3952, 0.5265], ["O", 0.5181, 0.9711, 0.9027], ["O", 0.1478, 0.8142, 0.7456], ["Hf", 0.872, 0.6272, 0.6811], ["O", 0.6956, 0.3277, 0.7969], ["Hf", 0.6823, 0.5972, 0.5645], ["O", 0.0248, 0.7767, 0.9043], ["O", 0.4522, 0.075, 0.833], ["O", 0.8661, 0.9249, 0.8792], ["O", 0.6439, 0.1477, 0.8927], ["O", 0.0137, 0.6098, 0.6415], ["Hf", 0.4618, 0.2018, 0.6449], ["Hf", 0.1788, 0.1601, 0.9157], ["O", 0.4807, 0.3722, 0.6594], ["O", 0.9034, 0.3929, 0.9665], ["O", 0.3568, 0.8297, 0.5965], ["O", 0.9274, 0.7679, 0.7051], ["O", 0.301, 0.5267, 0.5687], ["O", 0.7918, 0.6452, 0.6206], ["Hf", 0.4608, 0.7215, 0.6326], ["Hf", 0.8608, 0.8934, 0.5493], ["O", 0.8628, 0.3509, 0.4839], ["O", 0.413, 0.8177, 0.8464], ["Hf", 0.3756, 0.394, 0.9171], ["O", 0.5686, 0.6449, 0.8462], ["Hf", 0.2695, 0.541, 0.7771], ["O", 0.4989, 0.191, 0.7063], ["Hf", 0.6339, 0.4522, 0.657], ["Hf", 0.8503, 0.1387, 0.5966], ["Hf", 0.184, 0.5341, 0.621], ["O", 0.6412, 0.5953, 0.5012], ["Hf", 0.1143, 0.1199, 0.554], ["O", 0.2103, 0.8861, 0.87], ["Hf", 0.9836, 0.5563, 0.8208], ["O", 0.1646, 0.1075, 0.6187], ["O", 0.7607, 0.7101, 0.8703], ["O", 0.3361, 0.9305, 0.7787], ["Hf", 0.6445, 0.6032, 0.9064], ["O", 0.789, 0.6372, 0.9448], ["O", 0.8117, 0.8297, 0.7832], ["O", 0.2379, 0.4991, 0.9208], ["O", 0.7714, 0.7428, 0.5408]]}, "definitions": "The barrier for holes is the channel's valence edge less the insulator's, and that for electrons is the insulator's conduction edge less the channel's. By our own rule, the glass's valence edge passes over one filled level for every 20 anions, which in oxides usually puts it 0.2 to 0.7 eV under the highest, and with nitrogen can put it further. Its conduction edge passes over up to as many empty levels that are spread over fewer than ten atoms.", "run_times": ["r²SCAN and HSE06 on the channel's crystal in our DFT code (8 atoms): 28 s on 16 vCPUs (AMD EPYC).", "melt, quench and vibrations of the glass with PET-MAD, 6 runs (99 atoms): 858 to 1,550 s each on 4 vCPUs (AMD EPYC, Intel Xeon).", "r²SCAN relaxation of the glass in our DFT code, 6 runs (99 atoms): 121 to 575 s each on 16 vCPUs (AMD EPYC, Intel Xeon).", "levels of the glass in our DFT code, once with HSE06 and twice with dielectric-dependent PBE0, 6 runs (99 atoms): 457 to 883 s each on 16 vCPUs (AMD EPYC, Intel Xeon).", "melt and quench of the insulator on the channel with PET-MAD, 10 runs (238 atoms): 680 to 1,506 s each on 16 vCPUs (AMD EPYC, Intel Xeon).", "r²SCAN relaxation of the stack in our DFT code, 10 runs (238 atoms): 224 to 832 s each on 16 vCPUs (AMD EPYC, Intel Xeon)."]}